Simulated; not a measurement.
{"formula": "Hf6Fe5Zn", "space_group": "Immm", "property": "altermagnetism and spin splitting", "method": {"name": "r²SCAN", "program": "dft", "known_error": "Its classing of a given order agreed with a second analysis for all 137 antiferromagnets in our tests, so it is as sure as the calculated order and structure."}, "notes": ["In the calculated order, spins are opposed in all of the Fe2–Fe3 pairs at 3.14 Å and in none of the Fe1–Fe2 pairs at 3.19 Å. An element's sites are numbered as they come in the structure. The real crystal's pattern can be another.", "The values leave out spin–orbit coupling.", "The remaining notes are on the crystal's structure and ground state.", "r²SCAN puts the magnetic metals Cr, Fe and Co too low in energy beside many of their compounds, so one that has been made can seem unstable, most of all where that element is among its competing phases.", "r²SCAN can give a metal moments that are too large, or that the real one lacks, and can choose the wrong order."], "structure": {"cell": {"a": 4.501, "b": 6.288, "c": 13.494}, "sites": [["Hf", "4g", 0, 0.2414, 0], ["Hf", "8l", 0, 0.2538, 0.3302], ["Fe", "2b", 0, 0.5, 0.5], ["Fe", "4i", 0, 0, 0.1676], ["Fe", "4j", 0.5, 0, 0.336], ["Zn", "2c", 0.5, 0.5, 0]], "relaxed_in": "r²SCAN", "starting_structure": "a calculated one from the Alexandria database"}, "values": {"is_altermagnet": false, "largest_spin_moment_within_a_sphere_μB": 1.32}, "ground_state": {"method": "r²SCAN", "program": "dft", "energy_above_hull_meV_per_atom": 82, "magnetic_order": "antiferromagnetic"}, "notes_on_the_results": {"notes": ["It isn't an altermagnet, since a translation takes one spin's atoms to the other's, which makes the two spins' bands the same at every k-point. None of the orders that were searched is one."]}}